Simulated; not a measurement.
{"formula": "MnPd4Sb", "space_group": "C2/m", "property": "orbital make-up of the electronic states", "method": {"name": "r²SCAN, with Löwdin's projections of the states", "program": "our DFT code", "known_error": "In our tests on 61 crystals, our DFT code and VASP agreed within 0.05 eV on a centre and 1 point on a share nine times in ten, but another choice of orbitals often changes a share by 10 to 60% of itself, and typically moves a centre by 0.1 eV, or by 0.3 for an early metal's d and 0.7 for a metal's p."}, "notes": ["Our DFT code projects the states on free atoms' orbitals, made orthogonal by Löwdin's method, and our own script averages over energy, so counts and shares are approximate.", "A shell's centre is the mean energy of the middle 80% of its filled states, over all its element's atoms, and its marks are the means around their 10% and 90% points. Its count includes its share of the bonds, so a formally empty shell has one too.", "Energies are from the Fermi level, and states are counted down to −12 eV, or −17 for Sb 5s and Sb 5p. A shell may have gaps between its marks, so its centre is a mean and needn't be a level. Weight in a distant band can pull a mark far out, and the centre too.", "Densities of states are of both spins, and are converged to about 5%, except beside narrow peaks and in dips. Those at the Fermi level are averaged over about 0.1 eV, so beside a steep edge they take in its tail.", "The rest of the states lies in shells that aren't named, such as most elements' outer s, or in no orbital, as between the atoms. Most metals' empty p shells aren't projected on, so their neighbours' counts and shares take in part of that weight.", "These states are calculated without spin–orbit coupling, which would split Sb 5p.", "The remaining notes are on the crystal's structure and ground state.", "r²SCAN can give a metal moments that are too large, or that the real one lacks, and can choose the wrong order."], "values": {"filled_shells": {"Mn 3d": {"electrons_per_atom": 5.4, "centre_eV": -3.29, "lower_mark_eV": -4.8, "upper_mark_eV": -1.5}, "Pd 4d": {"electrons_per_atom": 9.4, "centre_eV": -2.93, "lower_mark_eV": -4.9, "upper_mark_eV": -1.2}, "Sb 5s": {"electrons_per_atom": 1.5, "centre_eV": -10.42, "lower_mark_eV": -11.4, "upper_mark_eV": -2.7}, "Sb 5p": {"electrons_per_atom": 3.3, "centre_eV": -4.69, "lower_mark_eV": -6.5, "upper_mark_eV": -0.9}}, "states_at_the_fermi_level_per_eV_per_atom": 0.38, "mean_states_per_eV_per_atom_in_ranges_from_the_fermi_level": {"−1.5 to 0 eV": 0.88, "−0.3 to 0 eV": 0.45, "0 to 0.3 eV": 0.31, "0 to 1.5 eV": 0.35}, "shares_at_the_fermi_level_percent": {"Pd 4d": 45, "Sb 5p": 21, "Mn 3d": 9, "Sb 5s": 3, "the rest": 23}, "states_at_the_fermi_level_per_eV_per_atom_of_its_element": {"Mn 3d": 0.21, "Pd 4d": 0.25, "Sb 5s": 0.058, "Sb 5p": 0.47}}, "structure": {"cell": {"a": 4.619, "b": 9.034, "c": 4.623, "beta": 99.06}, "sites": [["Mn", "2a", 0, 0, 0], ["Pd", "4g", 0, 0.3402, 0], ["Pd", "4h", 0, 0.1586, 0.5], ["Sb", "2d", 0, 0.5, 0.5]], "relaxed_in": "r²SCAN", "starting_structure": "a calculated one from the Alexandria database"}, "ground_state": {"method": "r²SCAN", "program": "our DFT code", "energy_above_hull_meV_per_atom": 48, "magnetic_order": "antiferromagnetic"}, "notes_on_the_results": {"notes": ["Within 1.5 eV of the Fermi level the density of states, per eV and atom and averaged over about 0.1 eV, is highest (1.71) at −1.45 eV. Within 1.5 eV of the Fermi level it is lowest (0.29) at +0.25 eV."]}, "run_times": {"this_property": ["Our DFT code, r²SCAN single point with density of states (12 atoms, 324 k-points, 2,048-point k-mesh for the density of states, spin-polarised): 1.9 min on 16 vCPUs (Intel Xeon)."]}}